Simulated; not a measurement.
{"formula": "Ba4FeTi2O10", "space_group": "Cmce", "property": "electronic permittivity and Born charges", "method": {"name": "HSE06 perturbation theory, with the ions held, on the structure from r²SCAN+U (U = 2.5 eV on Fe and 1.4 eV on Ti), in its magnetic order", "program": "dft", "known_error": "In our tests of HSE06 on 15 magnetic insulators, beside four in which it gave no value or didn't finish, the electronic permittivity was typically 6% from the measured one, and no crystal's mean error was much over 10%, except in two compounds of Eu, whose values were 20 and 51% too high."}, "notes": ["The indices and the reflectance, at normal incidence, hold well below the gap and above the vibrations, and the polarisability is by Clausius and Mossotti's relation. A single permittivity is a mean over directions, and the single index and the reflectance follow from the mean electronic permittivity. The principal indices are listed lowest first, and the birefringence is their spread.", "Tensors have x along a and y in the plane of a and b, and a Born tensor is that of the atom at its site's listed position, with a row for each direction of the field. An element's sites are numbered in the structure's order.", "The structure's stability wasn't tested in HSE06.", "The remaining notes are on the crystal's structure and ground state.", "In our tests on oxides, the gap in r²SCAN with a U missed measured ones by 0.5 eV on average, and was about as often too wide as too narrow.", "r²SCAN+U can choose the wrong magnetic order, or give one to a crystal that really has none."], "caution": "The crystal's structure or ground state is in some doubt; see the notes after the results.", "structure": {"cell": {"a": 5.778, "b": 13.341, "c": 12.882}, "sites": [["Ba", "8f", 0, 0.034, 0.362], ["Ba", "8f", 0, 0.2379, 0.1013], ["Fe", "4a", 0, 0, 0], ["Ti", "8f", 0, 0.1318, 0.8476], ["O", "8e", 0.25, 0.3815, 0.25], ["O", "8f", 0, 0.036, 0.1402], ["O", "8f", 0, 0.2336, 0.3577], ["O", "16g", 0.221, 0.1026, 0.9651]], "relaxed_in": "r²SCAN+U (U = 2.5 eV on Fe and 1.4 eV on Ti)", "starting_structure": "a guess, made by putting other elements into another crystal's structure, and relaxing or resizing it with learned potentials"}, "values": {"electronic_permittivity": 4.35, "refractive_index": 2.09, "principal_refractive_indices": [2.045, 2.093, 2.119], "birefringence": 0.074, "reflectance_below_the_gap": 0.124, "electronic_polarisability_Å3_per_formula_unit": 31.3, "electronic_permittivity_tensor": [[4.18, 0, 0], [0, 4.38, 0], [0, 0, 4.49]], "born_charges_e": [{"site": "Ba1", "mean": 2.88, "tensor": [[3.09, 0, 0], [0, 2.76, 0.12], [0, 0.18, 2.78]]}, {"site": "Ba2", "mean": 2.86, "tensor": [[2.71, 0, 0], [0, 3.44, 0.7], [0, 0.52, 2.43]]}, {"site": "Fe", "mean": 3.18, "tensor": [[2.17, 0, 0], [0, 3.3, -0.26], [0, -0.83, 4.06]]}, {"site": "Ti", "mean": 5.05, "tensor": [[4.93, 0, 0], [0, 4.49, -0.74], [0, -0.69, 5.72]]}, {"site": "O1", "mean": -2.89, "tensor": [[-3.81, 0, 1.88], [0, -1.34, 0], [1.92, 0, -3.53]]}, {"site": "O2", "mean": -2.37, "tensor": [[-1.55, 0, 0], [0, -2.3, -0.23], [0, -0.13, -3.26]]}, {"site": "O3", "mean": -2.46, "tensor": [[-1.74, 0, 0], [0, -4.03, 0.18], [0, 0.18, -1.6]]}, {"site": "O4", "mean": -2.32, "tensor": [[-2.36, -0.39, -0.08], [-0.47, -2.33, 0.36], [-0.1, 0.6, -2.28]]}]}, "ground_state": {"method": "r²SCAN+U", "program": "dft", "energy_above_hull_meV_per_atom": 8, "magnetic_order": "ferromagnetic", "kind_of_order_is_decided_in_this_method": false}, "notes_on_the_results": {"notes": ["The remaining notes are on the crystal's structure and ground state.", "The magnetic order is undecided, since the lowest states are too close to rank with confidence.", "The gap depends on the order: in r²SCAN+U and on the same k-points, another state, with opposed spins and no net moment, has a gap that is 0.11 eV wider."]}, "run_times": {"this_property": ["HSE06 single point (34 atoms, 12 k-points, spin-polarised): 11 min on 16 vCPUs (Intel Xeon).", "HSE06 DFPT permittivity and Born charges with their ground state (34 atoms, 12 k-points, spin-polarised): 44 min on 32 vCPUs (Intel Xeon).", "Together these used 26 vCPU-hours."]}}